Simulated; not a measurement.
{"formula": "Li3PSe4", "space_group": "P-43m", "property": "spin–orbit splittings at the band edges", "method": {"name": "r²SCAN with spin–orbit coupling", "program": "dft", "known_error": "In our tests on 11 semiconductors with no atom heavier than tellurium, r²SCAN's split-off energies were typically 5% under the measured ones (in Carrier and Wei, arXiv:cond-mat/0403409), while its gaps are usually too narrow, and its spin splittings have had only one test against measurement (Sakano et al., arXiv:1205.3005)."}, "notes": ["The bands, and so the gap, were made self-consistent with spin–orbit coupling, with no atom moved.", "The remaining notes are on the crystal's structure and ground state.", "The gap in r²SCAN+rVV10 is typically 20 to 30% too narrow, by our tests."], "values": {"r²SCAN_gap_without_the_coupling_eV": 2.35, "r²SCAN_gap_with_the_coupling_eV": 2.34, "valence_top_at": "M", "conduction_bottom_at": "R", "valence_spin_splitting_meV": 0, "valence_spin_splitting_coefficient_α_eV_Å": 0.06, "conduction_spin_splitting_meV": 0, "conduction_spin_splitting_coefficient_α_eV_Å": "under 0.05"}, "structure": {"cell": {"a": 6.195}, "sites": [["Li", "3c", 0, 0.5, 0.5], ["P", "1b", 0.5, 0.5, 0.5], ["Se", "4e", 0.2936, 0.2936, 0.2936]], "relaxed_in": "r²SCAN+rVV10", "starting_structure": "a calculated one from the Open Quantum Materials Database"}, "ground_state": {"method": "r²SCAN+rVV10", "program": "dft", "energy_above_hull_meV_per_atom": 57, "magnetic_order": "none"}, "notes_on_the_results": {"notes": ["Without the coupling, neither edge is a threefold level that lies clear of the other bands, so no split-off energy is given.", "Spins at the valence edge: the band's two branches lie within 1 meV of each other. Near M they part by 2αk, with a linear coefficient α of 0.06 eV Å across [0 0 1] and next to nothing along it. The spins turn the opposite way to k as k goes round the point, in Dresselhaus's pattern. Their component along any one axis makes up at most 50% of their squared length, with each direction of k weighted by its splitting squared. The points that are equivalent to it, or nearly, have other axes, and over them all the share is 33%. Rashba's pattern makes up 0% of the spins' squared length, with the same weights.", "Spins at the conduction edge: the band's two branches lie within 1 meV of each other. Near R they have no splitting that is linear in k, or one with a coefficient under 0.05 eV Å.", "The remaining notes are on the crystal's structure and ground state.", "An estimate puts this formula's other structure higher. It rests on a stored DFT result in the DFT code's r²SCAN, shifted by a fit to the scale of the DFT code's r²SCAN+rVV10. Only the shift depends on a structure that a learned potential relaxed."]}, "run_times": {"this_property": ["r²SCAN single point, 2 runs (8 atoms): 5 s (54 k-points) and 7 s (256 k-points) on 4 vCPUs (Intel Xeon).", "r²SCAN single point with band energies, 2 runs (8 atoms, 54 k-points): 5 s (bands at 6 k-points) and 8 s (bands at 19 k-points) on 4 vCPUs (Intel Xeon).", "r²SCAN+SOC single point with band energies (8 atoms, 54 k-points, with a search for the band edges over many further k-points): 16 s on 16 vCPUs (Intel Xeon).", "Together these used 5.9 vCPU-minutes."]}}